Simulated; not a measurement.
{"formula": "ZnMoTeO6", "space_group": "P2_12_12", "property": "lattice thermal conductivity", "of": {"temperature_K": 600}, "method": {"name": "the phonons' Boltzmann equation by relaxation times, with three-phonon and isotope scattering, and wave-like tunnelling between branches, on forces from r²SCAN+rVV10", "program": "The DFT code and phono3py 4.13, with our own scripts for the force constants", "known_error": "In our tests near 300 K, some in PBEsol, crystals that were too anharmonic for this method or had imaginary modes came out at 0.3 to 4 times the measured value."}, "notes": ["Wavevectors q are in the reciprocal axes of the conventional cell.", "The values leave out spin–orbit coupling.", "The remaining notes are on the crystal's structure and ground state.", "In a wide-gap oxide of Ti, V, Nb, Ta, Mo or W, the gap in r²SCAN+rVV10 is typically 0 to 15% below the measured edge of absorption, by our tests."], "caution": "Some of these results are doubtful; see the notes after them.", "structure": {"cell": {"a": 5.019, "b": 5.241, "c": 8.812}, "sites": [["Zn", "2a", 0, 0, 0.0237], ["Mo", "2b", 0, 0.5, 0.6892], ["Te", "2b", 0, 0.5, 0.2478], ["O", "4c", 0.1523, 0.2845, 0.5721], ["O", "4c", 0.2238, 0.6745, 0.1072], ["O", "4c", 0.2367, 0.1772, 0.2068]], "relaxed_in": "r²SCAN+rVV10", "starting_structure": "a measured one from the Crystallography Open Database"}, "values": {}, "ground_state": {"method": "r²SCAN+rVV10", "program": "dft", "energy_above_hull_meV_per_atom": 13, "magnetic_order": "none"}, "notes_on_the_results": {"notes": ["The conductivity isn't settled, since the fitted force constants give imaginary phonons, among them one of 8i cm⁻¹ at q = (0, 0, 1/6) (in the Brillouin zone of P2_12_12), with 33% of its kinetic energy on Te, 26% on O, 24% on Mo and 17% on Zn, which may be the fit's error or a real instability.", "With the imaginary modes simply left out, phono3py gives 1.6 W/(m K) at 600 K, as a mean over directions, with principal values from 0.76 to 2.2. That is by relaxation times and tunnelling, and without four-phonon scattering. It may be far off, and counts as no value. In our test in DFT, five real crystals with modes of up to 110i cm⁻¹ came out at 0.3 to 1.9 times their measured conductivities.", "A separate calculation of its harmonic spectrum, by frozen waves, found no imaginary mode at its own wavevectors."]}, "run_times": {"this_property": ["Drawing of randomly displaced supercells: 2 s on 4 vCPUs (AMD EPYC).", "r²SCAN+rVV10 single point, 82 runs: from 9 s (54 atoms, 2×2×2 k-mesh) to 35 s (90 atoms, 2×2×2 k-mesh) on 16 vCPUs (AMD EPYC), summing to 23 min.", "r²SCAN DFPT permittivity and Born charges with their ground state (18 atoms, 48 k-points, further k-points of its own for the field's response): 14 s on 16 vCPUs (AMD EPYC).", "phono3py, harmonic phonons, after a fit of force constants to given forces (18 atoms, 405 q-points): 85 s on 16 vCPUs (AMD EPYC).", "phono3py, phonon Boltzmann transport by relaxation times with three-phonon scattering, after a fit of force constants to given forces (18 atoms, 405 q-points): 2.6 min on 16 vCPUs (AMD EPYC).", "Together these used 7.3 vCPU-hours."]}}